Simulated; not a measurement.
{"formula": "La2Rh3AuSn4", "space_group": "P-4m2", "property": "Mössbauer parameters", "of": {"nucleus": "119Sn"}, "method": {"name": "r²SCAN", "program": "dft", "known_error": "In our tests its isomer shifts missed 27 measured ones by 0.12 mm/s on average, and its splittings were typically a quarter off, and too large for tin(II)."}, "notes": ["The parameters are for atoms at rest. Velocities are for the γ ray of 23.87 keV. The splitting has the sign of eQVzz, for the excited level's tabulated quadrupole moment Q of −132 mb (Stone, IAEA, INDC(NDS)-0833, 2021). A site's number counts its element's sites in the structure's order.", "The isomer shift is against CaSnO₃ or SnO₂, from the density at the nucleus by a straight line that is fitted to the measured shifts of 27 sites. How well it ranks similar crystals hasn't been tested.", "Spin–orbit coupling is left out, which can move the gradients at and beside Au and Sn. In our tests it moved some heavy elements' by next to nothing, and Bi's in Bi₂Se₃ by over half."], "values": {"sites": {"Sn1": {"isomer_shift_mm_per_s": 1.65, "quadrupole_splitting_mm_per_s": 0.64, "Vzz_1e21_V_per_m2": -7.69, "asymmetry": 0, "Vzz_axis": "along c"}, "Sn2": {"isomer_shift_mm_per_s": 1.67, "quadrupole_splitting_mm_per_s": 0.67, "Vzz_1e21_V_per_m2": -8.06, "asymmetry": 0, "Vzz_axis": "along c"}, "Sn3": {"isomer_shift_mm_per_s": 1.69, "quadrupole_splitting_mm_per_s": -0.48, "Vzz_1e21_V_per_m2": 5.72, "asymmetry": 0.34, "Vzz_axis": "at right angles to c"}}, "mean_isomer_shift_mm_per_s": 1.68}, "structure": {"cell": {"a": 4.608, "c": 10.581}, "sites": [["La", "2g", 0, 0.5, 0.2499], ["Rh", "1a", 0, 0, 0], ["Rh", "2g", 0, 0.5, 0.624], ["Au", "1b", 0.5, 0.5, 0], ["Sn", "1c", 0.5, 0.5, 0.5], ["Sn", "1d", 0, 0, 0.5], ["Sn", "2g", 0, 0.5, 0.8664]], "relaxed_in": "r²SCAN", "starting_structure": "a calculated one from the Alexandria database"}, "ground_state": {"method": "r²SCAN", "program": "dft", "energy_above_hull_meV_per_atom": 33, "magnetic_order": "none"}, "notes_on_the_results": {"notes": ["By Löwdin's projections, Sn1's valence shell holds 1.33 s and 2.72 p electrons, of which the p orbital along the axis of Vzz holds 1.00 electrons, and the two across it 0.86 each on average; Sn2's valence shell holds 1.33 s and 2.72 p electrons, of which the p orbital along the axis of Vzz holds 1.00 electrons, and the two across it 0.86 each on average; Sn3's valence shell holds 1.40 s and 2.91 p electrons, of which the p orbital along the axis of Vzz holds 1.00 electrons, and the two across it 0.95 each on average. These counts move charge from anions to cations, so they compare only between sites with like neighbours, and to about 0.03 electron. In our tests an imbalance of under 0.2 electron followed the gradient poorly. In a few test crystals an s electron was worth about +3.6 mm/s of shift, and a p electron −0.4."]}, "run_times": {"this_property": ["r²SCAN single point with electric field gradients (10 atoms, 1,800 k-points): 30 s on 16 vCPUs (AMD EPYC).", "r²SCAN single point with electric field gradients (10 atoms, 784 k-points): 72 s on 4 vCPUs (AMD EPYC).", "r²SCAN single point (10 atoms, 384 k-points): 52 s on 4 vCPUs (AMD EPYC).", "Together these used 16 vCPU-minutes."]}}